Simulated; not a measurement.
{"formula": "RbFeS2", "space_group": "C2/c", "property": "electric field gradients and quadrupole couplings", "method": {"name": "r²SCAN+rVV10", "program": "dft", "known_error": "In our tests on 74 crystals, none a known magnet or with a U, 83 quadrupole couplings lay typically 10% from the measured ones, but small ones can be far off, and in four salts with nearly degenerate d orbitals Fe's Mössbauer splittings were mostly 1.6 to 3 times too large."}, "notes": ["The gradients are for atoms at rest. Vzz is the tensor's principal value of largest size. A coupling is the size of eQVzz/h, for the isotope's tabulated quadrupole moment Q (Stone, IAEA, INDC(NDS)-0833, 2021).", "The gradients are those of the magnetic state, whose order, uneven filling of the orbitals or slight distortion can give a site a gradient or an asymmetry that the structure's symmetry forbids. Where it makes a site's atoms differ, the largest is given. An NQR line leaves out the hyperfine field of that order, which would split it.", "The remaining notes are on the crystal's structure and ground state.", "Without a U, the gap in r²SCAN+rVV10 of a compound with moments on an open d shell can be several times too narrow.", "r²SCAN+rVV10 can choose the wrong magnetic order, or give one to a crystal that really has none."], "structure": {"cell": {"a": 7.14, "b": 11.604, "c": 5.44, "beta": 112.36}, "sites": [["Rb", "4e", 0, 0.1442, 0.25], ["Fe", "4e", 0, 0.5026, 0.25], ["S", "8f", 0.191, 0.3935, 0.0997]], "relaxed_in": "r²SCAN+rVV10", "starting_structure": "a calculated one from the Materials Project"}, "values": {"sites": {"Rb": {"Vzz_1e21_V_per_m2": 2.09, "asymmetry": 0.57, "Vzz_axis": "at 32° to its shortest bond (to S)", "isotope": "87Rb", "quadrupole_coupling_size_MHz": 6.75, "highest_NQR_line_MHz": 3.55}, "Fe": {"Vzz_1e21_V_per_m2": -2.03, "asymmetry": 0.42}, "S": {"Vzz_1e21_V_per_m2": -4.91, "asymmetry": 0.21, "isotope": "33S", "quadrupole_coupling_size_MHz": 8.24, "highest_NQR_line_MHz": 4.15}}}, "ground_state": {"method": "r²SCAN+rVV10", "program": "dft", "energy_above_hull_meV_per_atom": 0, "magnetic_order": "antiferromagnetic"}, "run_times": {"this_property": ["r²SCAN+rVV10 single point with electric field gradients (8 atoms, 192 k-points, spin-polarised): 38 s on 16 vCPUs (AMD EPYC)."]}}